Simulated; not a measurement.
{"material": "Cd(0001) on CaF₂(111) (fluorite structure)", "family": "metal films on oxides and halides", "design": {"metal": "Cd(0001)", "substrate": "CaF2(111)"}, "interface": "Cd(0001) on CaF₂(111) (fluorite structure)", "metal_structure": "hcp", "model": "A clean film on a clean face, at 0 K. It is strained to a common cell with at least six of its atoms to a layer, and never to a smaller one or a multiple of that, even where the two lattices match, so it usually meets the face at many different sites. The work of adhesion is the work to part them, or twice the metal's surface energy if that is less. The contact angle follows from it by the Young–Dupré equation.", "method": "r²SCAN+rVV10 with PAW at 450 eV, in the DFT code. The learned potential PET-MAD searched for the face's reconstruction and the film's placing, and DFT relaxed the lowest that it found, with the ceramic's lower half held and the film's outer layers rigid. There is no dipole correction. Each material's crystal and surface energy, and an insulator's band edges, were calculated once beforehand, and aren't among this design's timed runs.", "check_against_measurements": {"summary": "The work of adhesion was compared with published wetting, mostly read at second hand (Harding 1970, Ogino 1973, Li 1992, Gladkikh 2015, and others). Nearly all is of liquid drops, whose works were divided by 0.78, the median ratio of the liquids' measured tensions to the calculated surface energies. On 46 pairs, changes were 0.73 J/m² off, against 0.84 for predicting none, but changes of substrate alone were no better than predicting none, and Fe, Co and Ni on silica came out about 1 J/m² too low. So the least change is supported only for a change of metal. A single contact angle, fitted to all pairs, does better, at 0.60. Pairs that reacted in the laboratory were left out, though some are allowed here, such as Ti on MgO. The angle was not scored, and the height and the barrier are unchecked. Three pairs that were found later, on Y₂O₃ and BaTiO₃, were missed by 0.4 to 0.6 J/m², and leave those figures nearly as they are. Only 16 of the listed crystals were compared, so the rest are unchecked, as are films of Sb, Bi and compounds.", "properties": {"work of adhesion": {"bar": "missed, with an error in a change of 0.73 J/m² where at most 0.45 was allowed, and 73% of signs right where 80% were needed", "least_change_taken_as_resolved": "0.8 J/m²"}}, "failed": {"a work of adhesion's change between two substrates": "an error in a change of 0.68 J/m², against a bar of 0.45 and 0.60 for predicting no change"}}, "work_of_adhesion_J_per_m2": 0.34, "work_to_part_J_per_m2": 0.34, "work_to_part_before_sides_relax_J_per_m2": 0.35, "work_to_part_by_PET_MAD_J_per_m2": 0.24, "given_back_as_sides_relax_J_per_m2": {"film": 0.01, "ceramic": 0.0}, "contact_angle_degrees": 105, "metal_surface_energy_J_per_m2": 0.46, "ceramic_surface_energy_mean_of_both_faces_J_per_m2": 0.6, "first_layer_above_highest_ceramic_atom_angstrom": 2.92, "first_layer_to_nearest_ceramic_atom": {"Cd–F": {"least_angstrom": 2.67, "mean_angstrom": 3.24, "film_atoms": 12, "film_atoms_near_the_least": 3, "near_means_within_angstrom": 0.35}, "Cd–Ca": {"least_angstrom": 3.87, "mean_angstrom": 3.97, "film_atoms": 12, "film_atoms_near_the_least": 12, "near_means_within_angstrom": 0.35}}, "in_the_top_angstrom_of_a_cell_of_the_bare_face": "1 F and 1 Ca", "area_angstrom2": 88.9, "film_principal_strains": [-0.0147, -0.0147], "angle_as_laid_between_film_shortest_in_plane_bond_and_face_shortest_repeat_degrees": 10.9, "k_mesh": [3, 3, 1], "electron_barrier_with_HSE06_edges_eV": 3.44, "ceramic_HSE06_gap_on_its_mesh_eV": 9.53, "barrier_range_over_the_middle_atoms_eV": 0.08, "barrier_definition": "The bulk's HSE06 conduction edge, lined up on the electrostatic potential at the slab's middle atoms, less the slab's r²SCAN+rVV10 Fermi level. The range is the span of those atoms' line-ups. That span is between single sites of a thin, relaxed slab, and isn't the mean's error. In 173 test designs the innermost atoms alone moved the mean by at most about 0.25 eV.", "bulk_HSE06_and_r2SCAN_edges_seconds_on_16_CPUs": 4, "structure_relaxed_by_PET_MAD": {"cell_angstrom": [[-9.574, 3.317, 0.0], [-7.66, -6.633, 0.0], [0.0, 0.0, 30.694]], "elements": ["F", "F", "F", "F", "F", "F", "F", "Ca", "Ca", "Ca", "Ca", "Ca", "Ca", "Ca", "F", "F", "F", "F", "F", "F", "F", "F", "F", "F", "F", "F", "F", "F", "Ca", "Ca", "Ca", "Ca", "Ca", "Ca", "Ca", "F", "F", "F", "F", "F", "F", "F", "F", "F", "F", "F", "F", "F", "F", "Ca", "Ca", "Ca", "Ca", "Ca", "Ca", "Ca", "F", "F", "F", "F", "F", "F", "F", "Cd", "Cd", "Cd", "Cd", "Cd", "Cd", "Cd", "Cd", "Cd", "Cd", "Cd", "Cd", "Cd", "Cd", "Cd", "Cd", "Cd", "Cd", "Cd", "Cd", "Cd", "Cd", "Cd", "Cd", "Cd", "Cd", "Cd", "Cd", "Cd", "Cd", "Cd", "Cd", "Cd", "Cd", "Cd", "Cd", "Cd", "Cd", "Cd", "Cd", "Cd", "Cd", "Cd", "Cd", "Cd", "Cd", "Cd", "Cd"], "positions_angstrom": [[-9.57, -1.105, 5.5], [-7.655, 2.212, 5.5], [-5.74, -1.105, 5.5], [-11.485, -4.422, 5.5], [-1.91, -1.105, 5.5], [-7.655, -4.422, 5.5], [-13.4, -1.105, 5.5], [-11.488, -2.213, 6.313], [-9.573, 1.104, 6.313], [-7.658, -2.213, 6.313], [-5.743, 1.104, 6.313], [-3.828, -2.213, 6.313], [-9.573, -5.53, 6.313], [-15.318, -2.213, 6.313], [-13.402, -3.317, 7.116], [-11.487, -0.0, 7.116], [-9.572, -3.317, 7.116], [-7.657, -0.0, 7.116], [-5.742, -3.317, 7.116], [-3.827, -0.0, 7.116], [-17.232, -3.317, 7.116], [-11.489, -2.211, 8.659], [-9.574, 1.105, 8.659], [-7.659, -2.211, 8.659], [-5.744, 1.105, 8.659], [-3.829, -2.211, 8.659], [-9.574, -5.528, 8.659], [-15.319, -2.211, 8.659], [-13.404, -3.317, 9.454], [-11.489, 0.0, 9.454], [-9.574, -3.317, 9.454], [-7.66, 0.0, 9.454], [-5.745, -3.317, 9.454], [-3.83, 0.0, 9.454], [0.0, 0.0, 9.454], [-9.573, -1.118, 10.307], [-7.657, 2.218, 10.308], [-5.753, -1.1, 10.31], [-11.492, -4.427, 10.312], [-1.915, -1.105, 10.291], [-7.651, -4.415, 10.311], [-13.402, -1.106, 10.307], [-13.398, -3.312, 11.871], [-11.479, 0.001, 11.864], [-9.579, -3.346, 11.881], [-7.681, 0.013, 11.873], [-5.724, -3.305, 11.879], [-3.833, -0.015, 11.872], [-9.582, 3.324, 11.864], [-9.572, -1.131, 12.611], [-7.65, 2.226, 12.614], [-5.768, -1.094, 12.619], [-11.505, -4.429, 12.627], [-1.916, -1.107, 12.576], [-7.644, -4.412, 12.621], [-13.399, -1.118, 12.615], [-11.47, -2.198, 13.528], [-9.587, 1.143, 13.545], [-7.662, -2.208, 13.496], [-5.754, 1.104, 13.502], [-3.784, -2.233, 13.557], [-9.6, -5.577, 13.562], [-15.329, -2.205, 13.514], [-13.691, -1.798, 16.726], [-16.556, -2.396, 16.502], [-17.519, -5.163, 16.021], [-18.48, -0.177, 16.733], [-19.423, -2.884, 16.08], [-20.444, -5.665, 16.03], [-21.343, -0.729, 16.767], [-22.288, -3.466, 16.638], [-15.59, 0.404, 16.749], [-24.257, -1.282, 16.717], [-25.218, -4.03, 16.663], [-20.439, 2.04, 16.404], [-14.001, -0.169, 19.568], [-16.89, -0.739, 19.571], [-17.857, -3.498, 19.353], [-18.808, 1.495, 19.535], [-19.755, -1.293, 19.558], [-20.7, -4.054, 19.426], [-21.667, 0.945, 19.53], [-22.628, -1.84, 19.535], [-23.583, -4.598, 19.564], [-14.985, -2.942, 19.53], [-25.522, -2.383, 19.552], [-18.802, -6.247, 19.307], [-13.691, -1.829, 22.408], [-16.564, -2.382, 22.408], [-17.521, -5.146, 22.408], [-18.478, -0.171, 22.408], [-19.436, -2.935, 22.408], [-20.393, -5.699, 22.408], [-21.351, -0.724, 22.408], [-22.308, -3.488, 22.408], [-15.606, 0.382, 22.408], [-24.223, -1.276, 22.408], [-25.181, -4.04, 22.408], [-20.393, 2.04, 22.408], [-14.01, -0.171, 25.194], [-16.883, -0.724, 25.194], [-17.84, -3.488, 25.194], [-18.798, 1.488, 25.194], [-19.755, -1.276, 25.194], [-20.713, -4.04, 25.194], [-21.67, 0.935, 25.194], [-22.628, -1.829, 25.194], [-23.585, -4.593, 25.194], [-14.968, -2.935, 25.194], [-25.5, -2.382, 25.194], [-18.798, -6.252, 25.194]]}, "structure_relaxed_by_DFT": {"cell_angstrom": [[-9.574, 3.317, 0.0], [-7.66, -6.633, 0.0], [0.0, 0.0, 30.694]], "elements": ["F", "F", "F", "F", "F", "F", "F", "Ca", "Ca", "Ca", "Ca", "Ca", "Ca", "Ca", "F", "F", "F", "F", "F", "F", "F", "F", "F", "F", "F", "F", "F", "F", "Ca", "Ca", "Ca", "Ca", "Ca", "Ca", "Ca", "F", "F", "F", "F", "F", "F", "F", "F", "F", "F", "F", "F", "F", "F", "Ca", "Ca", "Ca", "Ca", "Ca", "Ca", "Ca", "F", "F", "F", "F", "F", "F", "F", "Cd", "Cd", "Cd", "Cd", "Cd", "Cd", "Cd", "Cd", "Cd", "Cd", "Cd", "Cd", "Cd", "Cd", "Cd", "Cd", "Cd", "Cd", "Cd", "Cd", "Cd", "Cd", "Cd", "Cd", "Cd", "Cd", "Cd", "Cd", "Cd", "Cd", "Cd", "Cd", "Cd", "Cd", "Cd", "Cd", "Cd", "Cd", "Cd", "Cd", "Cd", "Cd", "Cd", "Cd", "Cd", "Cd", "Cd", "Cd"], "positions_angstrom": [[-9.57, -1.105, 5.5], [-7.655, 2.212, 5.5], [-5.74, -1.105, 5.5], [-11.485, -4.422, 5.5], [-1.91, -1.105, 5.5], [-7.655, -4.422, 5.5], [-13.4, -1.105, 5.5], [-11.488, -2.213, 6.313], [-9.573, 1.104, 6.313], [-7.658, -2.213, 6.313], [-5.743, 1.104, 6.313], [-3.828, -2.213, 6.313], [-9.573, -5.53, 6.313], [-15.318, -2.213, 6.313], [-13.402, -3.317, 7.116], [-11.487, -0.0, 7.116], [-9.572, -3.317, 7.116], [-7.657, -0.0, 7.116], [-5.742, -3.317, 7.116], [-3.827, -0.0, 7.116], [-17.232, -3.317, 7.116], [-11.489, -2.211, 8.659], [-9.574, 1.105, 8.659], [-7.659, -2.211, 8.659], [-5.744, 1.105, 8.659], [-3.829, -2.211, 8.659], [-9.574, -5.528, 8.659], [-15.319, -2.211, 8.659], [-13.404, -3.317, 9.454], [-11.489, 0.0, 9.454], [-9.574, -3.317, 9.454], [-7.66, 0.0, 9.454], [-5.745, -3.317, 9.454], [-3.83, 0.0, 9.454], [0.0, 0.0, 9.454], [-9.574, -1.11, 10.245], [-7.657, 2.215, 10.246], [-5.749, -1.104, 10.247], [-11.491, -4.424, 10.248], [-1.915, -1.105, 10.234], [-7.656, -4.421, 10.248], [-13.402, -1.106, 10.246], [-13.399, -3.313, 11.798], [-11.482, 0.006, 11.792], [-9.576, -3.327, 11.796], [-7.671, 0.009, 11.795], [-5.734, -3.312, 11.796], [-3.829, -0.008, 11.791], [-9.578, 3.315, 11.792], [-9.569, -1.116, 12.582], [-7.649, 2.22, 12.586], [-5.753, -1.101, 12.588], [-11.494, -4.424, 12.59], [-1.916, -1.103, 12.561], [-7.653, -4.417, 12.587], [-13.4, -1.111, 12.587], [-11.476, -2.199, 13.367], [-9.577, 1.122, 13.379], [-7.658, -2.209, 13.348], [-5.743, 1.1, 13.351], [-3.813, -2.219, 13.374], [-9.585, -5.542, 13.369], [-15.326, -2.208, 13.358], [-13.695, -1.8, 16.449], [-16.559, -2.368, 16.275], [-17.522, -5.14, 16.012], [-18.486, -0.161, 16.403], [-19.441, -2.906, 16.112], [-20.414, -5.676, 16.069], [-21.358, -0.714, 16.484], [-22.322, -3.462, 16.346], [-15.615, 0.406, 16.384], [-24.243, -1.26, 16.443], [-25.204, -4.027, 16.359], [-20.416, 2.041, 16.235], [-14.011, -0.144, 19.175], [-16.892, -0.712, 19.197], [-17.855, -3.478, 19.136], [-18.807, 1.511, 19.182], [-19.755, -1.271, 19.188], [-20.708, -4.031, 19.132], [-21.671, 0.963, 19.182], [-22.634, -1.821, 19.192], [-23.589, -4.578, 19.193], [-14.987, -2.917, 19.181], [-25.521, -2.365, 19.172], [-18.804, -6.225, 19.15], [-13.7, -1.816, 21.948], [-16.573, -2.368, 21.948], [-17.53, -5.132, 21.948], [-18.488, -0.157, 21.948], [-19.445, -2.921, 21.948], [-20.402, -5.685, 21.948], [-21.36, -0.71, 21.948], [-22.317, -3.474, 21.948], [-15.615, 0.396, 21.948], [-24.232, -1.263, 21.948], [-25.19, -4.027, 21.948], [-20.402, 2.054, 21.948], [-14.02, -0.157, 24.733], [-16.892, -0.71, 24.733], [-17.849, -3.474, 24.733], [-18.807, 1.501, 24.733], [-19.764, -1.263, 24.733], [-20.722, -4.027, 24.733], [-21.679, 0.948, 24.733], [-22.637, -1.816, 24.733], [-23.594, -4.58, 24.733], [-14.977, -2.921, 24.733], [-25.509, -2.368, 24.733], [-18.807, -6.238, 24.733]]}, "run_times": ["search of a film's placings with PET-MAD (111 atoms): 84 s on 16 vCPUs (AMD EPYC).", "r²SCAN+rVV10 relaxation of a slab, 5 runs (48 to 111 atoms): 75 to 900 s each on 16 vCPUs (Intel Xeon).", "r²SCAN+rVV10 levels of a slab (111 atoms): 120 s on 16 vCPUs (AMD EPYC)."]}